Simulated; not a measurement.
{"material": "Ba3Pb5", "space_group": "Cmcm (63)", "method": "Plane-wave PAW DFT in our DFT code, on a perfect, fully ordered crystal, which may really be disordered, or stable only at another pressure or temperature. The main method, r²SCAN, relaxed it at 0 K within its space group, and searched its primitive cell for a lower electronic or magnetic state. Its Fermi surface is in r²SCAN, PBEsol, LAK (the meta-GGA of Lebeda, Aschebrock and Kümmel), HSE06 and r²SCAN with spin–orbit coupling, all from that structure and any moments, with no further search. Spin–orbit coupling is left out unless it's named. The interpolated bands were cut into sheets at a row of energies, for a thermal mean at 295 K, and Chambers's formula was summed over the electrons' semiclassical orbits on them, without magnetic breakdown. Except in any section on phonons, the scattering isn't calculated. Every state is assumed to have either the same mean free path λ or the same relaxation time, whose size then cancels from the weak-field Hall coefficient. In r²SCAN with spin–orbit coupling the sheets are the program's coarser ones, since the run with the usual ones failed. The Hall tensors for assumed scattering in r²SCAN with spin–orbit coupling, at 295 K, and any bands' parts of them, come instead from further runs, in which our own code summed the weak-field limit of Chambers's formula over the sheets' triangles, with no orbits. Those sheets were cut at the usual accuracy, though in r²SCAN with spin–orbit coupling without the program's optional refinement.", "definitions": "The Hall tensor R is that of E = (R B) × J, and is negative for electrons. Its mean is a third of its trace. The Hall density is 1/|eR|, from that mean, and counts the carriers only for a single round pocket. ρλ is the resistivity times an equal path, and its mean is that of the mean conductivity. The Hall mobility is the size of the mean R over the mean resistivity, so in an anisotropic metal it mixes directions. It's left out where the anisotropy is extreme, or puts it above the mobility for every choice of axes. The ballistic conductance is per area of the named plane. x lies along a, y in the plane of a and b, and z at right angles to both.", "tests": "Our tests, as shares of a Hall tensor's largest component (or of 0.5e-10 m³/C, if that is more), for assumed scattering: in the main method, finer meshes and sheets moved about 4,000 metals' tensors at 0 K by a median 0.3%, about one in 100 by over 10%, and the worst by 56%. Our own sum over the triangles stands in for the orbits where the usual sheets failed, where ρλ differs over tenfold between directions, or where the tensors at 0 and 295 K lie very far apart. In PBEsol, VASP with BoltzTraP2 repeated 131 cells of up to 8 atoms within a median 2.5% for equal paths and 5% for equal times, though a tenth were over about 20% off, and the worst 73%. The finer settings moved the mean transverse magnetoresistance at 100 T nm by a median 0.3% of itself and up to 20%, where it's over 0.001%. HSE06's k-mesh is twice as coarse as the others', and neither it nor the phonons' meshes were tested.", "lab_check": "Our Hall coefficients missed their lab check, which was fixed beforehand for equal paths. In 15 nonmagnetic compounds at room temperature, two of them silicides and none an aluminide, the main method's differed from the measured ones by a median 59%, with one sign wrong, and 5 of 14 elements' signs were wrong too. For equal times the compounds' differed by 57%, with no sign wrong. With the phonons' own scattering they differed by 39%, with no sign wrong, in the 14 that gave a value. Most of the measurements are of films or were read off figures, and three doubtful ones were left out. Other studies of three of our worst misses, which we looked for only afterwards, differ from those used by up to tenfold and lie nearer to ours, so these figures may overstate our errors up to twofold.", "series": ["The Ba–Pb system: Hall coefficients", "Crystals in Cmcm with 2+4 Ba and 2+4+4 X in the primitive cell: Hall coefficients"], "doubts": ["Some of these results are doubtful; see the notes after them."], "with_the_phonons'_scattering": "Its phonons weren't calculated, so its stability is unchecked too.", "Hall_coefficient_at_295_K_for_assumed_scattering_1e-10_m3_C": {"r²SCAN": {"equal_mean_free_paths": {"field along a": 2.43, "field along b": 7.51, "field along c": -4.33, "mean": 1.87}, "equal_relaxation_times": {"field along a": 7.3, "field along b": 11.8, "field along c": -2.28, "mean": 5.61}}, "PBEsol": {"equal_mean_free_paths": {"field along a": 1.63, "field along b": 6.08, "field along c": -5.16, "mean": 0.851}, "equal_relaxation_times": {"field along a": 9.37, "field along b": 11.3, "field along c": 0.236, "mean": 6.97}}, "LAK": {"equal_mean_free_paths": {"field along a": 2.56, "field along b": 7.41, "field along c": -5.45, "mean": 1.51}, "equal_relaxation_times": {"field along a": 8.05, "field along b": 12.3, "field along c": -2.75, "mean": 5.86}}, "HSE06": {"equal_mean_free_paths": {"field along a": 1.1, "field along b": 7.72, "field along c": -3.96, "mean": 1.62}, "equal_relaxation_times": {"field along a": 6.5, "field along b": 11.2, "field along c": -1.76, "mean": 5.32}}, "r²SCAN with spin–orbit coupling": {"equal_mean_free_paths": {"field along a": 4.99, "field along b": 22.5, "field along c": -1.36, "mean": 8.71}, "equal_relaxation_times": {"field along a": 20.6, "field along b": 34.8, "field along c": 11.6, "mean": 22.3}}}, "its_mean_for_equal_paths": {"sign": "All 5 methods with a value have it positive, though they share that assumption.", "range_across_methods_1e-10_m3_C": 7.86, "as_percent_of_their_mean_size": 270.0}, "from_that_mean": {"r²SCAN": {"sign": "as of holes", "Hall_density_1e22_per_cm3": 3.33, "Hall_density_per_atom": 1.25, "Hall_mobility_for_each_nm_of_path_cm2_V_s": 0.483}, "PBEsol": {"sign": "as of holes", "Hall_density_1e22_per_cm3": 7.34, "Hall_density_per_atom": 2.74, "Hall_mobility_for_each_nm_of_path_cm2_V_s": 0.219}, "LAK": {"sign": "as of holes", "Hall_density_1e22_per_cm3": 4.14, "Hall_density_per_atom": 1.55, "Hall_mobility_for_each_nm_of_path_cm2_V_s": 0.39}, "HSE06": {"sign": "as of holes", "Hall_density_1e22_per_cm3": 3.85, "Hall_density_per_atom": 1.44, "Hall_mobility_for_each_nm_of_path_cm2_V_s": 0.422}, "r²SCAN with spin–orbit coupling": {"sign": "as of holes", "Hall_density_1e22_per_cm3": 0.716, "Hall_density_per_atom": 0.268, "Hall_mobility_for_each_nm_of_path_cm2_V_s": 1.64}}, "by_band_in_r²SCAN_for_equal_paths": {"about": "The bands near the Fermi level, upwards in energy, but for those with next to no part. Two that a screw axis sticks together on a face of the zone count as one.", "bands": [{"percent_of_the_conductivity": 47.7, "part_of_the_mean_Hall_coefficient_1e-10_m3_C": 13.1}, {"percent_of_the_conductivity": 52.3, "part_of_the_mean_Hall_coefficient_1e-10_m3_C": -11.3}]}, "magnetoresistance": {"about": "The rise of the resistivity in a field, in % and to no finer than 0.001, for equal paths. It depends only on the field times the path. A mean is over fields and currents along x, y and z. These values have no lab check.", "transverse_mean": {"r²SCAN": {"100 T nm": 3.1, "1000 T nm": 84.0}, "PBEsol": {"100 T nm": 3.3, "1000 T nm": 86.0}, "LAK": {"100 T nm": 3.1, "1000 T nm": 84.0}, "HSE06": {"100 T nm": 3.0, "1000 T nm": 82.0}, "r²SCAN with spin–orbit coupling": {"100 T nm": 3.0, "1000 T nm": 92.0}}, "longitudinal_mean": {"r²SCAN": {"100 T nm": 2.0, "1000 T nm": 33.0}, "PBEsol": {"100 T nm": 2.1, "1000 T nm": 34.0}, "LAK": {"100 T nm": 2.0, "1000 T nm": 32.0}, "HSE06": {"100 T nm": 2.0, "1000 T nm": 33.0}, "r²SCAN with spin–orbit coupling": {"100 T nm": 1.2, "1000 T nm": 25.0}}, "in_r²SCAN_at_100_T_nm": {"field along x": {"current along x": 2.2, "current along y": 2.7, "current along z": 4.4}, "field along y": {"current along x": 2.6, "current along y": 1.5, "current along z": 3.1}, "field along z": {"current along x": 3.2, "current along y": 2.4, "current along z": 2.2}}}, "Fermi_surface": {"r²SCAN": {"rho_lambda_1e-16_ohm_m2": {"along a": 47.4, "along b": 34.9, "along c": 36.2, "mean": 38.8}, "mean_speed_1e5_m_s": 3.75, "ballistic_conductance_1e15_S_m2": {"(001)": 0.204, "(100)": 0.171, "(010)": 0.202, "(110)": 0.197, "(101)": 0.183, "(011)": 0.205, "(111)": 0.195}}, "PBEsol": {"rho_lambda_1e-16_ohm_m2": {"along a": 46.1, "along b": 34.0, "along c": 38.1, "mean": 38.8}, "mean_speed_1e5_m_s": 3.61, "ballistic_conductance_1e15_S_m2": {"(001)": 0.196, "(100)": 0.173, "(010)": 0.205, "(110)": 0.2, "(101)": 0.181, "(011)": 0.206, "(111)": 0.195}}, "LAK": {"rho_lambda_1e-16_ohm_m2": {"along a": 47.3, "along b": 34.9, "along c": 35.9, "mean": 38.6}, "mean_speed_1e5_m_s": 3.75, "ballistic_conductance_1e15_S_m2": {"(001)": 0.205, "(100)": 0.171, "(010)": 0.202, "(110)": 0.197, "(101)": 0.184, "(011)": 0.206, "(111)": 0.195}}, "HSE06": {"rho_lambda_1e-16_ohm_m2": {"along a": 46.7, "along b": 33.8, "along c": 36.9, "mean": 38.4}, "mean_speed_1e5_m_s": 4.25, "ballistic_conductance_1e15_S_m2": {"(001)": 0.203, "(100)": 0.173, "(010)": 0.206, "(110)": 0.201, "(101)": 0.183, "(011)": 0.208, "(111)": 0.197}}, "r²SCAN with spin–orbit coupling": {"rho_lambda_1e-16_ohm_m2": {"along a": 61.6, "along b": 44.1, "along c": 57.0, "mean": 53.2}, "mean_speed_1e5_m_s": 2.73, "ballistic_conductance_1e15_S_m2": {"(001)": 0.135, "(100)": 0.129, "(010)": 0.152, "(110)": 0.15, "(101)": 0.127, "(011)": 0.152, "(111)": 0.145}}}, "at_0_K": {"Hall_coefficient_1e-10_m3_C": {"r²SCAN": {"equal_mean_free_paths": {"field along a": 1.85, "field along b": 7.66, "field along c": -3.12, "mean": 2.13}, "equal_relaxation_times": {"field along a": 7.62, "field along b": 12.5, "field along c": -1.48, "mean": 6.22}}, "r²SCAN with spin–orbit coupling": {"equal_mean_free_paths": {"field along a": 6.03, "field along b": 24.4, "field along c": 1.82, "mean": 10.8}, "equal_relaxation_times": {"field along a": 23.5, "field along b": 39.9, "field along c": 10.4, "mean": 24.6}}}, "largest_change_of_a_component_with_finer_meshes_and_sheets_in_r²SCAN": {"equal_mean_free_paths": {"1e-10_m3_C": 0.003, "percent_of_the_largest_component": 0.0}, "equal_relaxation_times": {"1e-10_m3_C": 0.012, "percent_of_the_largest_component": 0.1}}}, "copper_calculated_likewise": {"Hall_coefficient_at_295_K_1e-10_m3_C": {"with_the_phonons'_scattering": {"r²SCAN": -0.399, "PBEsol": -0.389, "RPBE": -0.477}, "equal_mean_free_paths": {"r²SCAN": -0.357, "PBEsol": -0.358, "LAK": -0.35, "HSE06": -0.375}, "equal_relaxation_times": {"r²SCAN": -0.452, "PBEsol": -0.453, "LAK": -0.444, "HSE06": -0.472}}, "transverse_magnetoresistance_at_100_T_nm_percent": {"r²SCAN": 0.027, "PBEsol": 0.027, "LAK": 0.027, "HSE06": 0.028}}, "structure_in_r²SCAN": {"conventional_cell": {"lengths_A": [11.3044, 9.2373, 11.4579], "angles_deg": [90.0, 90.0, 90.0]}, "primitive_vectors_A": [[5.6522, -4.6187, 0.0], [5.6522, 4.6187, 0.0], [0.0, 0.0, 11.4579]], "fractional_sites": [["Ba", 0.861, 0.139, 0.25], ["Ba", 0.139, 0.861, 0.75], ["Ba", 0.294, 0.294, 0.0], ["Ba", 0.706, 0.706, 0.5], ["Ba", 0.706, 0.706, 0.0], ["Ba", 0.294, 0.294, 0.5], ["Pb", 0.4568, 0.5432, 0.25], ["Pb", 0.5432, 0.4568, 0.75], ["Pb", 0.8044, 0.1956, 0.5556], ["Pb", 0.1956, 0.8044, 0.0556], ["Pb", 0.8044, 0.1956, 0.9444], ["Pb", 0.1956, 0.8044, 0.4444], ["Pb", 0.4122, 0.9848, 0.25], ["Pb", 0.5878, 0.0152, 0.75], ["Pb", 0.0152, 0.5878, 0.25], ["Pb", 0.9848, 0.4122, 0.75]]}, "notes_on_the_results": {"doubts": ["In HSE06 the program warned of a possible lower state, with a gap or unpaired spins, though true metals can get that warning too. None was searched for.", "In r²SCAN its bands' parts of the mean Hall coefficient for equal paths nearly cancel, so unequal scattering could change even its sign."]}, "run_times": ["r²SCAN relaxation of the crystal, with a search for lower electronic states, in our DFT code (16 atoms): 305 s on 32 vCPUs (AMD EPYC).", "r²SCAN Fermi sheets at 295 K, with their orbits in a magnetic field, in our DFT code (16 atoms): 237 s on 16 vCPUs (Intel Xeon).", "r²SCAN Fermi sheets at 0 K, with their orbits in a magnetic field, in our DFT code, 2 runs (16 atoms): 60 to 455 s each on 16 vCPUs (Intel Xeon).", "PBEsol Fermi sheets at 295 K, with their orbits in a magnetic field, in our DFT code (16 atoms): 325 s on 16 vCPUs (Intel Xeon).", "LAK Fermi sheets at 295 K, with their orbits in a magnetic field, in our DFT code (16 atoms): 314 s on 16 vCPUs (Intel Xeon).", "HSE06 Fermi sheets at 295 K, with their orbits in a magnetic field, in our DFT code (16 atoms): 346 s on 16 vCPUs (Intel Xeon).", "r²SCAN with spin–orbit coupling Fermi sheets at 295 K, with their orbits in a magnetic field, in our DFT code, in which at least one calculation stopped for want of memory: 314 s on 16 vCPUs (AMD EPYC).", "r²SCAN with spin–orbit coupling Fermi sheets at 295 K, with their orbits in a magnetic field, in our DFT code (16 atoms): 318 s on 16 vCPUs (Intel Xeon).", "r²SCAN with spin–orbit coupling Fermi sheets at 0 K, with their orbits in a magnetic field, in our DFT code (16 atoms): 551 s on 16 vCPUs (Intel Xeon).", "r²SCAN with spin–orbit coupling Fermi sheets at 295 K, for the sum over their triangles, in our DFT code (16 atoms): 378 s on 16 vCPUs (Intel Xeon)."]}